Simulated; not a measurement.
{"material": "Hf0.25Zr0.75O2 with Ge on 6.25% of the cation sites, stress-free", "wanted": "its permittivity, stiffness and piezoelectric constants", "series": ["Fluorite oxides with 2 Ge on cation sites, in a cell of 32 formula units, stress-free: the host changes", "Hf0.25Zr0.75O2 with 2 X on cation sites, in a cell of 32 formula units, stress-free: the element X changes", "Hf0.25Zr0.75O2 with n Ge on cation sites, in a cell of 32 formula units, stress-free: the number n changes"], "method": "Plane-wave PAW DFT in our DFT code, at 0 K, in a neutral periodic cell of 32 formula units, Zr23Hf7Ge2O64, with a smooth cutoff centred at 570 eV (510 in HSE06). Structures were searched with the learned potential PET-MAD, and relaxed on the forces of r²SCAN+rVV10. The cations are in one fixed quasi-random arrangement. The search for the tetragonal phase leans against forms in which Hf and Zr lose their eighth bond, so such a form can lie lower. The cell's edges are relaxed and its angles held, but for the monoclinic one. Values in r²SCAN, PBEsol, LDA and HSE06 are each relaxed again in that functional, on its own lattice. Gaps are between the last filled and the first empty level on four k-points that include Γ, after a search for lower electronic states. Optical permittivities and Born charges are by perturbation theory, on k-points that our DFT code refines. The ions' harmonic response, the stiffness and the Berry phases are by finite differences on the k-point (¼, ¼, ¼), and in HSE06 on those four points.", "definitions": "Permittivities are relative and at fixed strain, stiffnesses are at fixed field, and piezoelectric constants are the proper ones. All are those of one domain, with no part from moving walls, hopping defects or a change of phase. Axes 1, 2 and 3 are x, y and z, which lie along or near each cell's a, b and c. In the polar phase a is the long axis, and c points along the polarisation as counted from the fluorite structure. The tetragonal phase has a cell like the fluorite's, and its fourfold axis is that of its largest shift, which is usually a. d33f is along c, with the plane across it clamped. A mean is a third of the trace. The effective polar frequency is that at which one vibration with all the Born charges' strength would give the ions' part of the permittivity. The shifts are means along axis 3, for a field or a strain along it, and linearity is tested only there. Coordinations are Hoppe's effective ones.", "known_errors": ["Mean errors of r²SCAN+rVV10 against measurements at room temperature, with marks that were set beforehand: monoclinic and polar fluorites' static permittivity, 17% on 4 values (mark 25%); bulk yttria-stabilised zirconia's static permittivity, 21% on 4 values (mark 20%) and 44% on 1 change with doping, which misses; doped tetragonal and cubic films' static permittivity, 41% on 6 values (mark 25%), which misses; yttria-stabilised zirconia's optical permittivity, 9% on 1 value (mark 10%).", "For HfO2 and its alloys alone, the sizes were off by these amounts: static permittivity −31 to +145% (8 values).", "For ZrO2 and its alloys alone, the sizes were off by these amounts: static permittivity −11 to +27% (6 values); optical permittivity +9% (1 value).", "Laboratories differ by up to about half on these permittivities. Stiffnesses, piezoelectric constants, strained films and uncompensated vacancies weren't checked against measurements.", "Against denser k-meshes, in one or two doped cells, the semilocal permittivities, stiffnesses and e33 moved by 0.2% at most, and the shears' e by under 2%, but the one k-point splits tetragonal HfO2's two equal principal values by up to 6%.", "In 16 polar cells VASP, along our DFT code's patterns of shifts, differed on average by 2.9% in the ions' part of ε33, 3.7% in e33 and 0.6% in C33.", "In 3 doped hafnias, the standard deviation between two or three quasi-random arrangements was 0 to 2% in the monoclinic phase's mean static permittivity, 1 to 5% in the polar one's, 18 to 39% in the tetragonal one's and 7 to 43% in e33.", "In 5 doped zirconias, the standard deviation between two or three quasi-random arrangements was 0 to 1% in the monoclinic phase's mean static permittivity, 1 to 10% in the polar one's, 2 to 7% in the tetragonal one's and 3 to 32% in e33."], "doubts": ["Some of these results are doubtful; see the notes after them."], "phases": {"polar orthorhombic (Pca2₁)": {"mean_static_permittivity": {"r²SCAN+rVV10": 25.7, "r²SCAN": 27.0, "PBEsol": 26.8, "LDA": 24.9, "HSE06": 26.2}, "static_permittivity_11_22_33": {"r²SCAN+rVV10": [20.1, 28.3, 28.9], "r²SCAN": [20.5, 30.3, 30.2], "PBEsol": [21.4, 29.7, 29.4], "LDA": [20.3, 27.1, 27.3], "HSE06": [20.0, 29.3, 29.2]}, "mean_optical_permittivity": {"r²SCAN+rVV10": 4.93, "r²SCAN": 4.9, "PBEsol": 5.38, "LDA": 5.37, "HSE06": 4.57}, "e33_C_per_m2": {"r²SCAN+rVV10": -1.84, "r²SCAN": -1.77, "PBEsol": -1.71, "LDA": -1.85, "HSE06": -1.8}, "e31_C_per_m2": {"r²SCAN+rVV10": -2.35, "r²SCAN": -2.68, "PBEsol": -2.23, "LDA": -1.75, "HSE06": -2.84}, "e32_C_per_m2": {"r²SCAN+rVV10": -1.97, "r²SCAN": -1.92, "PBEsol": -1.88, "LDA": -1.83, "HSE06": -1.85}, "e15_C_per_m2": {"r²SCAN+rVV10": -0.41, "r²SCAN": -0.5, "PBEsol": -0.4, "LDA": -0.28, "HSE06": -0.57}, "e24_C_per_m2": {"r²SCAN+rVV10": 0.96, "r²SCAN": 0.98, "PBEsol": 0.97, "LDA": 0.99, "HSE06": 0.86}, "d33_pm_per_V": {"r²SCAN+rVV10": -2.5, "r²SCAN": -2.2, "PBEsol": -2.3, "LDA": -3.0, "HSE06": -2.4}, "d31_pm_per_V": {"r²SCAN+rVV10": -5.8, "r²SCAN": -8.2, "PBEsol": -5.6, "LDA": -2.9, "HSE06": -9.7}, "d32_pm_per_V": {"r²SCAN+rVV10": -2.5, "r²SCAN": -2.0, "PBEsol": -2.5, "LDA": -2.6, "HSE06": -1.4}, "d15_pm_per_V": {"r²SCAN+rVV10": -6.2, "r²SCAN": -9.2, "PBEsol": -6.2, "LDA": -3.6, "HSE06": -11.7}, "d24_pm_per_V": {"r²SCAN+rVV10": 12.0, "r²SCAN": 12.7, "PBEsol": 12.8, "LDA": 12.2, "HSE06": 10.7}, "d33f_pm_per_V": {"r²SCAN+rVV10": -4.76, "r²SCAN": -4.62, "PBEsol": -4.61, "LDA": -4.79, "HSE06": -4.62}, "C11_C22_C33_GPa": {"r²SCAN+rVV10": [313, 380, 385], "r²SCAN": [280, 376, 382], "PBEsol": [307, 367, 371], "LDA": [354, 387, 386], "HSE06": [263, 385, 388]}, "C23_C13_C12_GPa": {"r²SCAN+rVV10": [132, 96, 121], "r²SCAN": [131, 83, 110], "PBEsol": [129, 98, 121], "LDA": [137, 118, 143], "HSE06": [132, 72, 105]}, "C44_C55_C66_GPa": {"r²SCAN+rVV10": [81, 66, 105], "r²SCAN": [78, 55, 96], "PBEsol": [76, 64, 102], "LDA": [81, 76, 115], "HSE06": [81, 48, 95]}, "Hill_bulk_and_shear_moduli_GPa": {"r²SCAN+rVV10": [195, 96], "r²SCAN": [184, 89], "PBEsol": [192, 92], "LDA": [213, 101], "HSE06": [178, 88]}, "gap_eV": {"r²SCAN+rVV10": 4.34, "r²SCAN": 4.37, "PBEsol": 3.69, "LDA": 3.69, "HSE06": 5.58}, "lattice_constants_A": {"r²SCAN+rVV10": [5.288, 5.03, 5.061], "r²SCAN": [5.311, 5.041, 5.074], "PBEsol": [5.274, 5.024, 5.053], "LDA": [5.222, 4.988, 5.013], "HSE06": [5.302, 5.03, 5.064]}, "what_explains_them_in_r²SCAN+rVV10": {"volume_per_cation_site_A3": 33.65, "density_g_per_cm3": 6.965, "by_element": {"Ge": {"coordination": 5.5, "bond_A": 1.914, "bader_charge_e": 2.52, "mean_born_charge_e": 4.45, "shift_against_O_pm_per_MV_per_cm": 0.57, "shift_against_O_pm_per_percent_of_strain": -0.35}, "Zr": {"coordination": 6.5, "bond_A": 2.136, "bader_charge_e": 2.69, "mean_born_charge_e": 5.34, "shift_against_O_pm_per_MV_per_cm": 1.05, "shift_against_O_pm_per_percent_of_strain": -1.38}, "Hf": {"coordination": 6.5, "bond_A": 2.119, "bader_charge_e": 2.73, "mean_born_charge_e": 5.26, "shift_against_O_pm_per_MV_per_cm": 0.99, "shift_against_O_pm_per_percent_of_strain": -1.15}, "O": {"coordination": 3.2, "bond_A": 2.112, "bader_charge_e": -1.34, "mean_born_charge_e": -2.63}}, "largest_shear_stress_that_the_held_shape_leaves_GPa": 0.9, "anions'_mean_polar_shift_A": 0.237, "effective_polar_frequency_per_cm": 292, "ions'_part_of_the_permittivity_33": {"linear": 24.0, "between fields of ±1 MV/cm": 24.0}, "with_the_ions_clamped": {"e33_C_per_m2": 0.59, "C33_GPa": 440}, "ions'_part_of_e33_C_per_m2": {"linear": -2.42, "between strains of ±0.5%": -2.43}}}, "tetragonal (P4₂/nmc)": {"mean_static_permittivity": {"r²SCAN+rVV10": 44.4, "r²SCAN": 55.4, "PBEsol": 45.4, "LDA": 35.0, "HSE06": 52.0}, "static_permittivity's_principal_values": {"r²SCAN+rVV10": [18.8, 53.5, 61.0], "r²SCAN": [18.7, 64.3, 83.2], "PBEsol": [20.4, 55.4, 60.4], "LDA": [21.9, 39.7, 43.5], "HSE06": [18.9, 57.1, 79.8]}, "mean_optical_permittivity": {"r²SCAN+rVV10": 4.96, "r²SCAN": 4.93, "PBEsol": 5.43, "LDA": 5.44, "HSE06": 4.61}, "gap_eV": {"r²SCAN+rVV10": 4.7, "r²SCAN": 4.72, "PBEsol": 4.13, "LDA": 4.1, "HSE06": 5.9}, "lattice_constants_A": {"r²SCAN+rVV10": [5.202, 5.062, 5.065], "r²SCAN": [5.232, 5.075, 5.074], "PBEsol": [5.179, 5.052, 5.059], "LDA": [5.099, 5.013, 5.029], "HSE06": [5.213, 5.065, 5.061]}, "share_of_Hf_and_Zr_with_eight_bonds_of_those_that_vacancies_allow": {"r²SCAN+rVV10": 1.0, "r²SCAN": 0.9, "PBEsol": 1.0, "LDA": 1.0, "HSE06": 0.9}, "no_value": {"r²SCAN+rVV10": "It's unstable against some strain, so nothing that rests on its stiffness is given."}, "what_explains_them_in_r²SCAN+rVV10": {"volume_per_cation_site_A3": 33.34, "density_g_per_cm3": 7.03, "by_element": {"Ge": {"coordination": 4.0, "bond_A": 1.798, "bader_charge_e": 2.49, "mean_born_charge_e": 3.91, "shift_against_O_pm_per_MV_per_cm": 0.75}, "Zr": {"coordination": 6.5, "bond_A": 2.141, "bader_charge_e": 2.7, "mean_born_charge_e": 5.4, "shift_against_O_pm_per_MV_per_cm": 2.03}, "Hf": {"coordination": 6.6, "bond_A": 2.137, "bader_charge_e": 2.74, "mean_born_charge_e": 5.34, "shift_against_O_pm_per_MV_per_cm": 2.64}, "O": {"coordination": 3.0, "bond_A": 2.101, "bader_charge_e": -1.35, "mean_born_charge_e": -2.65}}, "largest_shear_stress_that_the_held_shape_leaves_GPa": 0.5, "anions'_mean_tetragonal_shift_along_a_b_c_A": [0.29, 0.0, 0.08], "effective_polar_frequency_per_cm": 213, "ions'_part_of_the_permittivity_33": {"linear": 51.2, "between fields of ±1 MV/cm": 51.2}}}, "monoclinic (P2₁/c)": {"mean_static_permittivity": {"r²SCAN+rVV10": 19.2, "r²SCAN": 19.8, "PBEsol": 20.0, "LDA": 18.9, "HSE06": 19.0}, "static_permittivity's_principal_values": {"r²SCAN+rVV10": [16.2, 19.7, 21.7], "r²SCAN": [16.9, 20.3, 22.2], "PBEsol": [16.8, 20.5, 22.6], "LDA": [15.8, 19.5, 21.5], "HSE06": [16.5, 19.4, 21.0]}, "mean_optical_permittivity": {"r²SCAN+rVV10": 4.77, "r²SCAN": 4.74, "PBEsol": 5.19, "LDA": 5.19, "HSE06": 4.43}, "Hill_bulk_and_shear_moduli_GPa": {"r²SCAN+rVV10": [213, 88]}, "gap_eV": {"r²SCAN+rVV10": 4.11, "r²SCAN": 4.14, "PBEsol": 3.45, "LDA": 3.44, "HSE06": 5.32}, "lattice_constants_A": {"r²SCAN+rVV10": [5.34, 5.116, 5.143], "r²SCAN": [5.358, 5.13, 5.152], "PBEsol": [5.319, 5.107, 5.151], "LDA": [5.265, 5.065, 5.12], "HSE06": [5.347, 5.126, 5.139]}, "what_explains_them_in_r²SCAN+rVV10": {"angles_deg": [90.0, 90.0, 98.8], "volume_per_cation_site_A3": 34.72, "density_g_per_cm3": 6.75, "by_element": {"Ge": {"coordination": 5.6, "bond_A": 1.923, "bader_charge_e": 2.52, "mean_born_charge_e": 4.46, "shift_against_O_pm_per_MV_per_cm": 0.71}, "Zr": {"coordination": 6.5, "bond_A": 2.13, "bader_charge_e": 2.68, "mean_born_charge_e": 5.26, "shift_against_O_pm_per_MV_per_cm": 0.56}, "Hf": {"coordination": 6.6, "bond_A": 2.124, "bader_charge_e": 2.72, "mean_born_charge_e": 5.19, "shift_against_O_pm_per_MV_per_cm": 0.54}, "O": {"coordination": 3.3, "bond_A": 2.114, "bader_charge_e": -1.34, "mean_born_charge_e": -2.6}}, "effective_polar_frequency_per_cm": 345, "ions'_part_of_the_permittivity_33": {"linear": 14.9, "between fields of ±1 MV/cm": 14.9}}}}, "changes": {"from": "Hf0.25Zr0.75O2, stress-free", "the polar phase's mean static permittivity": {"r²SCAN+rVV10": 1.8, "r²SCAN": 2.3, "PBEsol": 1.5, "LDA": 1.3, "HSE06": 2.5, "methods_agree_on_the_sign": "yes"}, "the polar phase's e33, in C/m²": {"r²SCAN+rVV10": -0.25, "r²SCAN": -0.34, "PBEsol": -0.21, "LDA": -0.16, "HSE06": -0.42, "methods_agree_on_the_sign": "yes"}, "the polar phase's d33 with its plane clamped, in pm/V": {"r²SCAN+rVV10": -0.61, "r²SCAN": -0.93, "PBEsol": -0.56, "LDA": -0.34, "HSE06": -1.19, "methods_agree_on_the_sign": "yes"}, "the tetragonal phase's mean static permittivity": {"r²SCAN+rVV10": -9.1, "r²SCAN": -9.8, "PBEsol": -11.2, "LDA": -7.8, "HSE06": -4.9, "methods_agree_on_the_sign": "yes"}, "the monoclinic phase's mean static permittivity": {"r²SCAN+rVV10": 0.1, "r²SCAN": 0.3, "PBEsol": 0.0, "LDA": -0.1, "HSE06": 0.3, "methods_agree_on_the_sign": "too close to tell"}}, "r²SCAN+rVV10_structure_of_the_polar_phase": {"cell_A": [[10.575, 0.0, 0.0], [0.0, 10.061, 0.0], [0.0, 0.0, 10.121]], "fractional_positions": {"Ge": "0.9695 0.0047 0.9919; 0.7797 0.5032 0.7347", "Zr": "0.9841 0.9912 0.5006; 0.0117 0.7657 0.7589; 0.9801 0.4921 0.9969; 0.9926 0.4968 0.4961; 0.0115 0.2557 0.7440; 0.0150 0.2522 0.2480; 0.7606 0.9913 0.7506; 0.7680 0.9957 0.2434; 0.7336 0.7452 0.9904; 0.7359 0.7598 0.4974; 0.7682 0.4901 0.2547; 0.7293 0.2628 0.9982; 0.4909 0.9888 0.0009; 0.4878 0.9916 0.5024; 0.4844 0.4949 0.5022; 0.5114 0.2581 0.7530; 0.5194 0.2580 0.2573; 0.2651 0.9922 0.7568; 0.2337 0.7603 0.5051; 0.2589 0.4938 0.7521; 0.2630 0.4884 0.2512; 0.2317 0.2480 0.9998; 0.2378 0.2553 0.4995", "Hf": "0.0205 0.7623 0.2478; 0.7387 0.2643 0.5082; 0.5115 0.7489 0.7470; 0.5199 0.7547 0.2496; 0.4777 0.4876 0.0048; 0.2720 0.9892 0.2526; 0.2354 0.7564 0.0044", "O": "0.8576 0.8596 0.8740; 0.8841 0.8573 0.6228; 0.8647 0.8550 0.3674; 0.9139 0.8788 0.1172; 0.9232 0.5956 0.8184; 0.8162 0.5918 0.5765; 0.9326 0.5944 0.3249; 0.8203 0.5954 0.0808; 0.8379 0.3767 0.8637; 0.8910 0.3662 0.6228; 0.8676 0.3540 0.3744; 0.8856 0.3532 0.1184; 0.9306 0.0947 0.8347; 0.8241 0.1008 0.5848; 0.9324 0.0910 0.3267; 0.8203 0.0917 0.0648; 0.6085 0.8776 0.8703; 0.6359 0.8944 0.6225; 0.6153 0.8933 0.3715; 0.6495 0.8810 0.1209; 0.6818 0.6345 0.8140; 0.5663 0.6626 0.5689; 0.6818 0.6547 0.3248; 0.5671 0.6522 0.0714; 0.5893 0.3709 0.8942; 0.6514 0.4004 0.6477; 0.6183 0.3927 0.3877; 0.6352 0.3935 0.1337; 0.6756 0.1487 0.8297; 0.5723 0.1640 0.5734; 0.6884 0.1588 0.3300; 0.5745 0.1479 0.0877; 0.3589 0.8545 0.8777; 0.3863 0.8567 0.6291; 0.3672 0.8538 0.3775; 0.3997 0.8572 0.1264; 0.4273 0.5904 0.8272; 0.3189 0.5949 0.5779; 0.4324 0.5896 0.3222; 0.3144 0.5898 0.0769; 0.3488 0.3591 0.8770; 0.3886 0.3601 0.6269; 0.3659 0.3573 0.3776; 0.3859 0.3505 0.1278; 0.4302 0.0920 0.8292; 0.3212 0.0913 0.5777; 0.4341 0.0923 0.3284; 0.3199 0.0861 0.0739; 0.0988 0.9020 0.8999; 0.1337 0.8947 0.6365; 0.1157 0.8931 0.3831; 0.1608 0.8684 0.1463; 0.1750 0.6620 0.8279; 0.0677 0.6599 0.5809; 0.1788 0.6512 0.3335; 0.0668 0.6515 0.0754; 0.1004 0.3899 0.8706; 0.1395 0.3916 0.6217; 0.1150 0.3882 0.3721; 0.1345 0.3821 0.1216; 0.1801 0.1596 0.8183; 0.0696 0.1573 0.5712; 0.1839 0.1552 0.3207; 0.0649 0.1345 0.0705"}}, "notes_on_the_results": {"doubts": ["In r²SCAN+rVV10 the tetragonal cell would deform if it were wholly free, so its permittivity is only that of a held cell. The other methods weren't tested for that."]}, "run_times": ["one phase's search with PET-MAD, and its r²SCAN+rVV10 relaxations in our DFT code, 6 runs (96 atoms): 152 to 499 s each on 8 vCPUs (AMD EPYC, Intel Xeon).", "r²SCAN+rVV10 relaxations and responses to fields and strains, for 3 phases, in our DFT code (96 atoms): 2,776 s on 16 vCPUs (AMD EPYC).", "the phases relaxed again in r²SCAN, in our DFT code, with steps from PET-MAD (96 atoms): 246 s on 8 vCPUs (AMD EPYC).", "r²SCAN relaxations and responses to fields and strains, for 3 phases, in our DFT code (96 atoms): 1,281 s on 16 vCPUs (AMD EPYC).", "the phases relaxed again in PBEsol, in our DFT code, with steps from PET-MAD (96 atoms): 189 s on 8 vCPUs (Intel Xeon).", "PBEsol relaxations and responses to fields and strains, for 3 phases, in our DFT code (96 atoms): 2,516 s on 16 vCPUs (Intel Xeon).", "the phases relaxed again in LDA, in our DFT code, with steps from PET-MAD (96 atoms): 182 s on 8 vCPUs (AMD EPYC).", "LDA relaxations and responses to fields and strains, for 3 phases, in our DFT code (96 atoms): 2,248 s on 16 vCPUs (Intel Xeon).", "HSE06 relaxations and responses to fields and strains, for 3 phases, in our DFT code (96 atoms): 19,163 s on 16 vCPUs (Intel Xeon)."]}